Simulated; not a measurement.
{"series": "Guests making the same hops into vacancies of amorphous Ni₅₀Ta₅₀, in which only the guest changes", "guest": "Li", "host": "amorphous Ni₅₀Ta₅₀", "what": "One Li atom on a site of Ni or Ta, hopping into a vacancy of that site's element beside it. A real glass needn't diffuse by vacancies, which can close up, above all when it's warm.", "method": "Plane-wave PAW DFT in our DFT code, in neutral cells at the host's own lattice, with a Gaussian smearing of 0.1 eV and no vibrational terms. r²SCAN relaxed the atoms to about 0.025 eV/Å, and ran climbing-image elastic bands to 0.06, at the one k-point (¼, ¼, ¼) and without the program's default test that a top has only one unstable direction. Its energies are single points with a search for lower electronic states, on a shifted 2×2×2 mesh, with a smooth cutoff centred on 510 eV, and are extrapolated to no smearing. PBEsol and RPBE have the same structures, scaled to the host's volume in that functional, with no relaxation or search of their own, so a very low barrier can come out negative. They start from r²SCAN's state, or for a foreign guest from V to Ni afresh, with a moment on it.", "search": "The learned potential PET-MAD-S 1.6 tried 96 random vacancies, each with up to three of its nearest like atoms. 76 stayed open at both ends of a hop with a barrier, and each took its easiest such hop. r²SCAN ran 12 of them for the host's own atom, and these are among those that it confirmed. So they aren't a fair sample of all its sites, and probably favour that atom over a guest. A guest starts from that atom's band. The potential also relaxed three bowed paths for it, and r²SCAN ran the lowest that went another way, if that was about as low. Other neighbours' hops, and the vacancy's way back round the guest, weren't tried.", "definitions": "The substitution energy is that of exchanging a host atom for the guest, with both elements as reservoirs. It and the binding count from any lower state to which the host relaxed once its atom was put back (host_settled_by_eV). A vacancy's formation energy is against its own element too. The binding is positive where the guest makes the vacancy cheaper to form. The barrier is the path's top over its start. The activation over the host's own atom is the guest's barrier, less that atom's on the same hop and less the binding. An element's reference is its crystal, relaxed in each functional: body-centred cubic Li; face-centred cubic Ni (μB an atom: 0.7 in r²SCAN, 0.6 in PBEsol, 0.7 in RPBE); body-centred cubic Ta. A rate is (kT/h) exp(−barrier/kT), with that prefactor assumed, for a guest that is already at the start. It ignores the hop back, and so is no rate of diffusion. Neighbours lie within 0.45 Å of the sum of the two covalent radii. Charges and volumes are Bader's, and are null where the program warned of unstable basins at or beside the guest, and for Be, whose charges proved erratic. Moments are Hirshfeld's, and in a host that is otherwise no magnet a small one on the cell alone may be an artefact. atoms_near lists those within 3.6 Å of the guest, by their x, y and z from it in Å. band is at the one k-point, and gives each image's distance of the guest from its start in Å, and its energy in eV. Of the other bands, an unfinished one was usually stopped as too high, so its top is no saddle, and one to no well ends under 0.05 eV below its top. band's_warnings are the program's own codes. estimated_change_at_a_relaxed_volume_eV comes from the pressures and the bulk modulus, and isn't included in any value.", "lab_check": "This missed its check. In 14 cases in glasses of metals alone, changes between guests in the main method's mean activation over the host's own atom were set against those in measured activation energies of diffusion (Hahn et al., 1987; Dörner and Mehrer, 1991; Sharma et al., 1994; Faupel et al., 2003). They were off by a mean of 0.28 eV, or 99% of their measured size, and 3 of the 6 over 0.3 eV had the right sign. No barrier, binding, substitution energy or vacancy's energy was checked by itself.", "known_errors": "Sites differ, and one guest's barriers in one host scatter by a median 60% of their mean. A missed path leaves a barrier too high. Twice as many bowed paths from another seed moved 48 barriers by a mean of 0.000 eV (0.0% of their mean size). Going from the one k-point to the mesh moved 1309 barriers of voids and vacancies by a mean of 0.05 eV (5% of their mean size), and a 3×3×3 mesh then moved 16 voids' barriers by a mean of 0.02 eV (1% of their mean size). VASP's r²SCAN, on the same structures, differed from 23 barriers by a mean of 0.005 eV (0.5% of their mean size). The test of a top's order left 13 voids' barriers unchanged, 12 of them in metallic glasses. Three more, in trial cells of nitrides, gave no comparison, as the repeat found a lower start. No larger cell was tried.", "the_host": {"cells": "3 periodic cells with no surface, chosen from four or five for a low energy and no strong Bragg peak, though so small a cell can be partly ordered or demixed. Learned potentials quenched them from the melt (NEP89, under 1 GPa, at about 2 and 8 K/ps). The learned PET-MAD-S 1.6 annealed each briefly and kept whichever of 450 or more local disturbances, swaps of unlike atoms among them, lowered it, and r²SCAN relaxed it to about zero stress. Such a glass can still settle further, and a deposited film can be more porous, less pure or crystalline.", "atoms_in_a_cell": {"Ni": 50, "Ta": 50}, "in_r²SCAN_without_spin": {"density_g_cm3": 13.91, "one_cell's_rough_bulk_modulus_GPa": 230, "states_at_the_Fermi_level_per_eV_and_atom": 0.83, "mean_Bader_charges_e": {"Ni": -0.81, "Ta": 0.81}}}, "over_the_hops": {"on_Ni_sites": {"substitution_energy_eV": {"count": 2, "mean": {"r²SCAN": 1.34, "PBEsol": 1.37, "RPBE": 1.26}, "r²SCAN's_range": [1.13, 1.56], "r²SCAN's_standard_error": 0.21, "methods'_agreement_beyond_0.05_eV": {"on_each_member's_sign": {"agree": 2, "disagree": 0}, "on_each_pair's_order": {"agree": 1, "disagree": 0}}}, "binding_to_the_vacancy_eV": {"count": 2, "mean": {"r²SCAN": -0.25, "PBEsol": -0.22, "RPBE": -0.25}, "r²SCAN's_range": [-0.34, -0.17], "r²SCAN's_standard_error": 0.08, "methods'_agreement_beyond_0.05_eV": {"on_each_member's_sign": {"agree": 2, "disagree": 0}, "on_each_pair's_order": {"agree": 1, "disagree": 0}}}, "barrier_eV": {"count": 2, "mean": {"r²SCAN": 1.13, "PBEsol": 1.15, "RPBE": 1.02}, "r²SCAN's_range": [0.22, 2.04], "r²SCAN's_standard_error": 0.91, "methods'_agreement_beyond_0.05_eV": {"on_each_member's_sign": {"agree": 2, "disagree": 0}, "on_each_pair's_order": {"agree": 1, "disagree": 0}}}, "activation_over_the_host's_own_atom_eV": {"count": 2, "mean": {"r²SCAN": -0.14, "PBEsol": -0.12, "RPBE": -0.08}, "r²SCAN's_range": [-0.37, 0.09], "r²SCAN's_standard_error": 0.23, "methods'_agreement_beyond_0.05_eV": {"on_each_member's_sign": {"agree": 2, "disagree": 0}, "on_each_pair's_order": {"agree": 1, "disagree": 0}}}}, "on_Ta_sites": {"substitution_energy_eV": {"count": 2, "mean": {"r²SCAN": 0.63, "PBEsol": 0.63, "RPBE": 0.56}, "r²SCAN's_range": [0.63, 0.63], "r²SCAN's_standard_error": 0.0, "methods'_agreement_beyond_0.05_eV": {"on_each_member's_sign": {"agree": 2, "disagree": 0}, "on_each_pair's_order": {"agree": 0, "disagree": 0, "too_close_to_tell": 1}}}, "binding_to_the_vacancy_eV": null, "barrier_eV": null, "activation_over_the_host's_own_atom_eV": null}}, "hops": [{"hop": 1, "cell": 1, "between_sites_of": "Ni", "barrier_eV": {"r²SCAN": 0.22, "PBEsol": 0.19, "RPBE": 0.18}, "end_over_start_eV": {"r²SCAN": 0.15, "PBEsol": 0.16, "RPBE": 0.12}, "substitution_energy_eV": {"r²SCAN": 1.56, "PBEsol": 1.57, "RPBE": 1.47}, "binding_to_the_vacancy_eV": {"r²SCAN": -0.34, "PBEsol": -0.31, "RPBE": -0.32}, "activation_over_the_host's_own_atom_eV": {"r²SCAN": -0.37, "PBEsol": -0.36, "RPBE": -0.33}, "barrier_of_the_host's_own_atom_eV": {"r²SCAN": 0.93, "PBEsol": 0.86, "RPBE": 0.83}, "vacancy's_formation_energy_with_no_guest_eV": {"r²SCAN": 1.58, "PBEsol": 1.68, "RPBE": 1.55}, "log10_of_the_hop's_rate_per_s": {"100 °C": {"r²SCAN": 9.9, "PBEsol": 10.3, "RPBE": 10.5, "spread": 0.6}, "400 °C": {"r²SCAN": 11.5, "PBEsol": 11.7, "RPBE": 11.8, "spread": 0.3}}, "in_r²SCAN": {"with_no_vacancy": {"distance_from_the_site_Å": 0.1, "neighbours": {"Ni": {"count": 2, "shortest_Å": 2.28, "mean_Å": 2.36}, "Ta": {"count": 9, "shortest_Å": 2.55, "mean_Å": 2.81}}, "charge_e": 0.8, "volume_Å³": 2.7, "moment_μB": 0.0}, "at_the_start": {"neighbours": {"Ni": {"count": 1, "shortest_Å": 2.48, "mean_Å": 2.48}, "Ta": {"count": 8, "shortest_Å": 2.58, "mean_Å": 2.74}}, "charge_e": 0.8, "volume_Å³": 2.9, "moment_μB": 0.0, "atoms_near": "Ni -0.50 1.36 2.01; Ta -0.07 -2.54 0.43; Ta -0.08 0.68 -2.50; Ta -2.27 -0.43 1.22; Ta 1.89 0.12 1.91; Ta 2.40 0.72 -1.05; Ta 0.92 2.59 0.06; Ta -2.04 1.93 -0.26; Ta 1.41 -1.83 -2.17; Ni 2.96 -1.63 0.10; Ta -0.22 -1.42 3.16"}, "at_the_top": {"neighbours": {"Ta": {"count": 9, "shortest_Å": 2.5, "mean_Å": 2.91}}, "charge_e": 0.81, "volume_Å³": 3.1, "moment_μB": 0.0, "atoms_near": "Ta 0.75 1.29 -2.00; Ta 0.60 -2.05 1.41; Ta -1.61 0.02 2.11; Ta -1.42 2.38 0.55; Ta 2.05 -1.34 -1.47; Ta -2.76 0.00 -1.44; Ta 2.95 1.12 -0.23; Ni 0.42 -3.03 -0.85; Ta -2.13 -2.36 0.05; Ni 0.12 1.80 2.79; Ta -0.99 -1.92 -2.63; Ni -1.45 2.40 -2.11; Ta 1.55 3.03 0.86"}, "moving_most_across_the_top": "the guest", "at_the_end": {"neighbours": {"Ni": {"count": 1, "shortest_Å": 2.77, "mean_Å": 2.77}, "Ta": {"count": 8, "shortest_Å": 2.49, "mean_Å": 2.75}}, "charge_e": 0.81, "volume_Å³": 3.0, "moment_μB": 0.0}, "jump_Å": 1.91, "neighbours_left_behind": 4, "other_atoms_that_moved_over_1_Å": [], "band": [[0.0, 0.0], [0.3, 0.06], [0.8, 0.23], [1.1, 0.28], [1.5, 0.24], [1.7, 0.21], [1.9, 0.18]], "moved_with_spin": false, "rise_in_the_cell's_pressure_from_start_to_top_GPa": 0.19, "estimated_change_at_a_relaxed_volume_eV": {"barrier": 0.0}}}, {"hop": 2, "cell": 1, "between_sites_of": "Ni", "doubts": ["Some of these results are doubtful; see the notes after them."], "barrier_eV": {"r²SCAN": 2.04, "PBEsol": 2.1, "RPBE": 1.86}, "end_over_start_eV": {"r²SCAN": 1.99, "PBEsol": 2.06, "RPBE": 1.85}, "substitution_energy_eV": {"r²SCAN": 1.13, "PBEsol": 1.18, "RPBE": 1.06}, "binding_to_the_vacancy_eV": {"r²SCAN": -0.17, "PBEsol": -0.14, "RPBE": -0.19}, "activation_over_the_host's_own_atom_eV": {"r²SCAN": 0.09, "PBEsol": 0.11, "RPBE": 0.17}, "barrier_of_the_host's_own_atom_eV": {"r²SCAN": 2.12, "PBEsol": 2.13, "RPBE": 1.87}, "vacancy's_formation_energy_with_no_guest_eV": {"r²SCAN": 0.81, "PBEsol": 0.81, "RPBE": 0.8}, "log10_of_the_hop's_rate_per_s": {"100 °C": {"r²SCAN": -14.7, "PBEsol": -15.5, "RPBE": -12.2, "spread": 3.3}, "400 °C": {"r²SCAN": -2.1, "PBEsol": -2.6, "RPBE": -0.8, "spread": 1.8}}, "in_r²SCAN": {"with_no_vacancy": {"distance_from_the_site_Å": 0.2, "neighbours": {"Ni": {"count": 6, "shortest_Å": 2.31, "mean_Å": 2.45}, "Ta": {"count": 6, "shortest_Å": 2.62, "mean_Å": 2.85}}, "charge_e": 0.81, "volume_Å³": 2.7, "moment_μB": 0.0}, "at_the_start": {"neighbours": {"Ni": {"count": 5, "shortest_Å": 2.33, "mean_Å": 2.41}, "Ta": {"count": 6, "shortest_Å": 2.6, "mean_Å": 2.86}}, "charge_e": 0.81, "volume_Å³": 2.7, "moment_μB": 0.0, "atoms_near": "Ni -2.12 -0.74 0.62; Ni 1.10 -1.68 -1.21; Ni -1.85 1.46 -0.12; Ni 2.45 0.25 -0.21; Ni -1.56 -0.08 -2.01; Ta 1.14 0.82 -2.19; Ta -0.73 1.13 2.27; Ta 1.44 -1.75 1.45; Ta -1.10 -2.73 -0.70; Ta 0.79 2.92 0.09; Ta 2.09 1.26 2.08; Ta -1.25 -2.36 2.31"}, "at_the_top": {"neighbours": {"Ni": {"count": 2, "shortest_Å": 2.65, "mean_Å": 2.74}, "Ta": {"count": 8, "shortest_Å": 2.38, "mean_Å": 2.76}}, "charge_e": 0.79, "volume_Å³": 2.9, "moment_μB": 0.0, "atoms_near": "Ta -1.22 2.02 -0.26; Ta 1.46 -1.82 -0.76; Ta -1.50 -2.07 0.12; Ta 1.83 1.78 -0.45; Ni -2.08 -0.18 -1.64; Ta -0.56 -0.26 2.58; Ni 0.57 -2.28 1.55; Ta 2.25 -0.14 1.79; Ta -3.03 -0.18 1.18; Ta 0.50 2.34 2.27; Ni 3.35 -0.32 -0.48; Ni 0.81 -1.25 -3.22"}, "moving_most_across_the_top": "the guest", "at_the_end": {"neighbours": {"Ni": {"count": 2, "shortest_Å": 2.71, "mean_Å": 2.71}, "Ta": {"count": 8, "shortest_Å": 2.36, "mean_Å": 2.67}}, "charge_e": 0.78, "volume_Å³": 2.7, "moment_μB": 0.0}, "jump_Å": 2.58, "neighbours_left_behind": 7, "other_atoms_that_moved_over_1_Å": [], "band": [[0.0, 0.0], [0.1, 0.04], [0.2, 0.15], [0.4, 0.29], [0.8, 0.76], [1.3, 1.45], [1.9, 2.02], [2.3, 2.13], [2.6, 2.11]], "moved_with_spin": false, "rise_in_the_cell's_pressure_from_start_to_top_GPa": 0.91, "estimated_change_at_a_relaxed_volume_eV": {"barrier": 0.04}}, "notes_on_the_results": {"doubts": ["The end lies under 0.05 eV below the top, on the band or in the single points, so the guest may fall straight back."]}}, {"hop": 3, "cell": 2, "between_sites_of": "Ta", "no_barrier": "The guest hardly rests at its start, as its path rises by under 0.05 eV, on the band or in the single points.", "no_binding": "The pair falls from its start with hardly any barrier, so that is no resting place.", "substitution_energy_eV": {"r²SCAN": 0.63, "PBEsol": 0.64, "RPBE": 0.58}, "barrier_of_the_host's_own_atom_eV": {"r²SCAN": 0.25, "PBEsol": 0.17, "RPBE": 0.26}, "vacancy's_formation_energy_with_no_guest_eV": {"r²SCAN": 1.51, "PBEsol": 1.63, "RPBE": 1.46}, "in_r²SCAN": {"with_no_vacancy": {"distance_from_the_site_Å": 0.1, "neighbours": {"Ni": {"count": 4, "shortest_Å": 2.39, "mean_Å": 2.64}, "Ta": {"count": 8, "shortest_Å": 2.54, "mean_Å": 2.9}}, "charge_e": 0.82, "volume_Å³": 2.9, "moment_μB": 0.0}, "at_the_start": {"neighbours": {"Ni": {"count": 3, "shortest_Å": 2.47, "mean_Å": 2.59}, "Ta": {"count": 8, "shortest_Å": 2.7, "mean_Å": 3.04}}, "charge_e": 0.84, "volume_Å³": 3.3, "moment_μB": 0.0, "atoms_near": "Ni -1.17 -2.16 0.32; Ni -2.03 1.29 -0.76; Ta -0.18 2.68 0.25; Ni 2.11 1.78 0.04; Ta 2.85 -0.60 0.06; Ta 1.00 -2.19 -1.65; Ta -1.37 -0.65 2.65; Ta 1.12 -2.25 1.75; Ta -1.79 -1.40 -2.10; Ni -2.37 1.47 1.55; Ta 1.30 0.34 2.90; Ta -3.31 -0.69 0.15"}}}, {"hop": 4, "cell": 3, "between_sites_of": "Ta", "no_barrier": "From both sites the guest relaxed to within 1 Å of one place, so it makes no hop between them.", "no_binding": "The guest's places with and without the vacancy are 2.6 Å apart, so the difference between two sites would count as binding.", "doubts": ["At the start, the guest lies over 1 Å from its place in the hop of the host's own atom."], "substitution_energy_eV": {"r²SCAN": 0.63, "PBEsol": 0.62, "RPBE": 0.53}, "barrier_of_the_host's_own_atom_eV": {"r²SCAN": 0.15, "PBEsol": 0.1, "RPBE": 0.17}, "vacancy's_formation_energy_with_no_guest_eV": {"r²SCAN": 2.99, "PBEsol": 3.06, "RPBE": 2.75}, "in_r²SCAN": {"with_no_vacancy": {"distance_from_the_site_Å": 0.1, "neighbours": {"Ni": {"count": 5, "shortest_Å": 2.39, "mean_Å": 2.6}, "Ta": {"count": 7, "shortest_Å": 2.71, "mean_Å": 2.89}}, "charge_e": 0.82, "volume_Å³": 2.9, "moment_μB": 0.0}, "at_the_start": {"neighbours": {"Ni": {"count": 8, "shortest_Å": 2.62, "mean_Å": 2.75}, "Ta": {"count": 6, "shortest_Å": 3.05, "mean_Å": 3.17}}, "charge_e": 0.86, "volume_Å³": 3.5, "moment_μB": 0.0, "atoms_near": "Ni 0.97 2.11 1.22; Ni -1.98 0.64 -1.66; Ni 1.87 1.52 -1.20; Ni 0.29 -2.69 -0.45; Ni 1.93 -1.60 1.18; Ni -1.02 1.19 2.31; Ni -1.58 2.31 0.16; Ni 0.55 -0.14 -2.89; Ta -0.35 -2.19 2.10; Ta -1.53 -1.71 -2.03; Ta -0.18 2.34 -2.04; Ta 1.29 0.10 2.90; Ta 3.17 0.40 0.53; Ta 2.36 -1.91 -1.43; Ni -2.09 -2.68 0.26"}}}], "run_times": ["r²SCAN relaxations and elastic bands in our DFT code, for a hop into a vacancy, 7 runs (99 atoms): 17 to 48 s each on one H100.", "searches for lower electronic states, and single points in r²SCAN, PBEsol and RPBE, in our DFT code, 6 runs (99 to 100 atoms): 58 to 183 s each on one H200.", "a search for paths on the learned potential PET-MAD-S 1.6, 4 runs (99 atoms): 226 to 534 s each on 4 vCPUs (AMD EPYC).", "searches for lower electronic states, and single points in r²SCAN, PBEsol and RPBE, in our DFT code, 9 runs (99 to 100 atoms): 58 to 203 s each on one H100.", "r²SCAN relaxations in our DFT code, of a guest on the host's site, 4 runs (100 atoms): 249 to 366 s each on 8 vCPUs (AMD EPYC 9755).", "r²SCAN relaxations and elastic bands in our DFT code, for a hop into a vacancy (99 atoms): 27 s on one H200.", "r²SCAN relaxation of an element's crystal in our DFT code, 3 runs (1 atoms): 7 to 11 s each on 8 vCPUs (AMD EPYC).", "PBEsol relaxation of an element's crystal in our DFT code, 3 runs (1 atoms): 7 to 8 s each on 8 vCPUs (AMD EPYC).", "RPBE relaxation of an element's crystal in our DFT code, 3 runs (1 atoms): 6 to 9 s each on 8 vCPUs (AMD EPYC)."]}